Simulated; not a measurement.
{"formula": "Sr5Ti2N6", "space_group": "C2/c", "property": "point defect", "of": {"defect": "Ti on Sr's site", "site": ["Sr", "8f", 0.1559, 0.3812, 0.7213]}, "method": {"name": "DD-RSH-CAM supercell at one k-point, with the atoms held where r²SCAN left them after a search in PBEsol, and corrected for its size", "program": "Our DFT code for the hybrid's energies, with VASP 6.6.1 for the search and the defect's orbitals, our DFT code for the band gap and the permittivities, and pydefect 0.10.1 for the correction", "known_error": "This sort of defect wasn't checked systematically, but donors' levels deeper than 0.1 eV were 0.4 eV from measured ones on average, and anion vacancies' 0.2 eV. Those checks against measurement, and any on this hybrid's levels in the notes, took its energies from VASP, and weren't repeated with our DFT code's, which are used here."}, "notes": ["Each charge's spin was chosen at a k-point that splits degenerate levels, and in PBEsol unless another came close there, so a higher one may be the true one. Only the nearest neighbours are listed, so longer bonds may be left out.", "The remaining notes are on the crystal's structure and ground state.", "The gap in r²SCAN is typically 20 to 30% too narrow, by our tests."], "caution": "Some of these results are doubtful; see the notes after them.", "structure": {"cell": {"a": 10.581, "b": 6.826, "c": 13.593, "beta": 101.83}, "sites": [["Sr", "4e", 0, 0.1426, 0.25], ["Sr", "8f", 0.0402, 0.2371, 0.0012], ["Sr", "8f", 0.1559, 0.3812, 0.7213], ["Ti", "8f", 0.224, 0.3905, 0.4285], ["N", "8f", 0.0555, 0.4847, 0.3761], ["N", "8f", 0.1479, 0.0261, 0.6444], ["N", "8f", 0.2121, 0.1044, 0.4266]], "relaxed_in": "r²SCAN", "starting_structure": "a calculated one from the Materials Project"}, "values": {"host_band_gap_eV": 3.08, "stable_charges": [2, 1, 0], "further_charges_may_be_stable": true, "transition_levels": [{"charges": "+2/+1", "above_valence_band_eV": 2.19, "below_conduction_band_eV": 0.89}, {"charges": "+1/0", "above_valence_band_eV": 2.82, "below_conduction_band_eV": 0.26}]}, "ground_state": {"method": "r²SCAN", "program": "our DFT code", "energy_above_hull_meV_per_atom": 35, "magnetic_order": "none"}, "notes_on_the_results": {"notes": ["Charges from +2 to 0 were calculated, in a supercell of 78 atoms whose images lie 10.6 Å apart. There, at one mean-value k-point, away from Γ, VASP relaxed 13 defect structures with PBEsol, and then, with r²SCAN, the best at each charge that the defect held. A relaxation stops, often at its first step in the second functional, once it is predicted to gain under 4 meV more in the first or 8 meV in the second, and that gain is counted. One that runs out of steps may have up to 50 meV left. The size correction (after Kumagai and Oba) uses a static permittivity of 15.0 to 19.2 by axis. Of three sites it is on the one that is lowest at a charge of +2, by 0.79 and 1.95 eV in PBEsol. Its other charges were started only there, and on another site its levels may differ.", "VASP then ran DD-RSH-CAM on four of the defect's structures and on the perfect cell, with the atoms held. Those are the states that were stable in r²SCAN or might become so, with any other spin that lay lowest in PBEsol but that neither of the two could hold, and the hybrid hasn't tested any other charge. The valence-band top is the perfect cell's highest level, moved by r²SCAN's step from its k-point to the true top, and the gap of 3.1 eV is DD-RSH-CAM's by our DFT code. DD-RSH-CAM's share of exact exchange falls from 100% at short range to 19% at long range, which is the inverse of the crystal's electronic permittivity, and is half way between at 0.4 Å. Where a band edge is made of d levels whose shell isn't full, DD-RSH-CAM's gap can be far too wide: by 1 to 3 eV in the monoxides from MnO to NiO (Liu et al., 2020, J. Phys.: Condens. Matter 32, 015502). In our tests it is 0.7 eV too wide in TiO₂, whose shell is empty, and in LiCoO₂, whose cobalt has no moment, it is 6.5 eV where HSE06 gives 4.2. Our DFT code then ran each of VASP's DD-RSH-CAM supercells again, with its own PAW files, starting from VASP's spins, and sought no other spin. The hybrid's energies and forces, the potentials for its size corrections and the perfect cell's levels are all our DFT code's. VASP's runs give only the shapes and heights of the defect's orbitals, which decide whether a state counts, and the atoms' shares of the spin.", "As the Fermi level rises through the gap, the defect's charge goes from +2 to +1, then 0. (+2/+1) lies 2.19 eV above the valence-band top and 0.89 eV below the conduction-band bottom. (+1/0) lies 2.82 eV above the valence-band top and 0.26 eV below the conduction-band bottom. No negative state was found to be stable in the gap.", "Counting from the valence-band top, the study from r²SCAN's energies, in HSE06's gap of 2.6 eV, has (+2/+1) at 1.58 eV; (+1/0) unsettled at 2.56 eV. That puts (+2/+1) 1.01 eV below HSE06's conduction-band bottom. That study's energy at a charge of +1 isn't plain r²SCAN's, whose self-interaction tends to spread a carrier. The trapped electron's energy is taken from its orbital, as calculated in the same structure without that carrier. Not all of that study's levels are settled. That study's figures are by VASP.", "At a charge of +2, it has 4 N at 1.97 to 2.01 Å, where Sr had 5 N at 2.53 to 2.70 Å (of which 1 N is now 3.30 Å away), and lies 0.5 Å off the site, and 2 N atoms have moved 0.7 to 0.9 Å towards the defect's site. At a charge of +1, with one unpaired electron and 42% of the atoms' spin on one Ti, it has 4 N at 1.90 to 2.04 Å, where Sr had 5 N at 2.53 to 2.70 Å (of which 1 N is now 3.32 Å away), and lies 0.5 Å off the site, and 2 N atoms have moved 0.8 Å towards the defect's site. At a charge of 0, with two unpaired electrons and 71% of the atoms' spin on three Ti, it has 4 N at 1.94 to 2.07 Å, where Sr had 5 N at 2.53 to 2.70 Å (of which 1 N is now 3.32 Å away), and lies 0.5 Å off the site, and 2 N atoms have moved 0.8 Å towards the defect's site.", "At a charge of 0, DD-RSH-CAM leaves a force of 0.8 eV/Å, net of any in the perfect cell, on an atom, so that state might gain up to some tenths of an eV by relaxing. With self-interaction taken out, the study in r²SCAN traps an electron 1.01 eV from the conduction-band bottom, at a charge of +1. Methods can differ by half an eV or more on such a carrier, even on one structure.", "Where Ti has a partly filled d or f shell, its levels are less sure, since its structures and spins come from semilocal functionals, and a hybrid too can misplace such a shell. No run was made at a negative charge, since the search stops where PBEsol shows no level of the defect's own for more electrons, so such a state isn't ruled out.", "The remaining notes are on the crystal's structure and ground state.", "The crystal lies 35 meV per atom above another structure of this formula, one built by analogy with a form of Ba₅Ti₂N₆, in space group P-1."]}, "run_times": {"this_property": ["Our DFT code, r²SCAN DFPT permittivity and Born charges with their ground state (26 atoms, 32 k-points, further k-points of its own for the field's response): 83 s on 16 vCPUs (Intel Xeon).", "Our DFT code, RPA@r²SCAN dielectric matrix at one q-point with its ground state (26 atoms, 3 k-points, 2,004 empty bands, 150 eV screening cutoff): 1.7 min on 16 vCPUs (Intel Xeon).", "Our DFT code, DD-RSH-CAM single point (26 atoms, 30 k-points): 2.7 min on 32 vCPUs (Intel Xeon).", "Our DFT code, DD-RSH-CAM's screened stand-in single point with band energies (26 atoms, 30 k-points, bands at 1 k-point): 3.0 min on 32 vCPUs (Intel Xeon).", "Our DFT code, r²SCAN single point (26 atoms, 24 k-points): 22 s on 4 vCPUs (Intel Xeon).", "Our DFT code, HSE06 single point with band energies (26 atoms, 30 k-points, bands at 1 k-point): 3.3 min on 32 vCPUs (Intel Xeon).", "Our DFT code, r²SCAN single point with band energies (26 atoms, 42 k-points, bands at 4 k-points): 16 s on 16 vCPUs (Intel Xeon).", "Our DFT code, r²SCAN DFPT Γ-point phonons, permittivity and Born charges with their ground state (26 atoms, 32 k-points, further k-points of its own for the field's response): 3.8 min on 16 vCPUs (Intel Xeon).", "pydefect, finite-size charge corrections, 21 runs: 2 to 6 s each on 4 vCPUs, summing to 63 s.", "Our DFT code, DD-RSH-CAM single point of a supercell, 5 runs (78 atoms, 1 k-point): from 4.2 min to 18 min on 4 vCPUs (Intel Xeon), summing to 53 min.", "Its runs, timed or not, include those on the perfect crystal, and the semilocal search for the defect's structures."]}}